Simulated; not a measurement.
{"material": "PtSn on InGaAs₂(001)", "family": "metallic compounds on III–V and II–VI semiconductors", "design": {"semiconductor": "InGaAs2", "face": "(001)", "contact": "PtSn"}, "name": "PtSn on InGaAs₂(001)", "semiconductor": "InGaAs2", "semiconductor_face": "(001)", "contact": "PtSn", "contact_structure": "relaxed from COD 1539840", "contact_space_group": "P6_3/mmc", "spin": "none, so any magnetic order is left out", "terminating_element": null, "segregated_element": null, "method": "Periodic cells of alternating semiconductor and contact, each with two interfaces and its own orientation of the contact, which takes the strain. The learned potential PET-MAD chose each cell's endings and arrangement. Our DFT code then relaxed all but the semiconductor's middle in r²SCAN (PAW, 480 eV). A barrier joins r²SCAN's Fermi level to the bulk's HSE06 band edges through the electrostatic potential in that middle, with spin–orbit coupling in the valence edge. It and the interface energy are means of the cell's two interfaces. The interface energy is against the bulk semiconductor and the strained contact, whose strain energy is the learned potential's, at the chemical potentials given, which are in the middle of any range that is left free, and against the pure element for any added atoms. That with no reservoir has each cell at the potentials that favour it least, of those that the two crystals allow with the difference between the two mixed elements held as given. A relaxation has settled once its forces are under 0.12 eV/Å and the next step promises under 0.03 eV, or once they are under 0.35 eV/Å and two steps have gained under 0.03 eV.", "check_against_measurements": {"summary": "This method failed its comparison with measurements on such contacts. Against 47 published barriers of cleanly laid contacts on III–V crystals, nearly all pure metals and two on an antimony-covered face, it was 0.30 eV off (root mean square), and 0.19 eV too low on average. The difference between two contacts on one crystal was 0.22 eV off, which is worse than the 0.17 eV of predicting none, though the difference between two semiconductors under one metal did beat that. These compounds, the ordered alloys and interface energies are unchecked. So these values are this method's, and aren't known to be a real contact's.", "properties": {}}, "notes": ["with one cell, the barrier is that of the arrangement found, and another search could give a different one", "arsenic's chemical potential is against its layers as r²SCAN relaxed them, which lie much further apart than in grey arsenic", "every interface is clean and at 0 K; the search lets the outer 3 to 4 Å of each crystal mix, which for a reactive metal can take up most or all of the contact, as that may be only 11 Å thick", "the search is short and can miss the lowest arrangement, and the barriers have no image lowering or band bending", "the k-mesh is shifted to leave out the zone's centre, so states at a band's very edge aren't sampled; a negative barrier means that the Fermi level lies in the band, and its size is rough", "VASP supplied the band edges' small steps from the k-mesh to the true extrema, and the spin–orbit shift", "the two mixed elements' chemical potentials differ as the energies of formation of InAs and GaAs do, or as nearly as the contact allows", "InGaAs₂ is an ordered crystal, which stands for the alloy with equal parts"], "caution": "Some of these results are doubtful; see the notes after them.", "electron_barrier_eV": -0.1, "hole_barrier_eV": 0.62, "hse06_band_gap_eV": 0.52, "interface_energy_J_per_m2": 0.9, "interface_energy_with_no_reservoir_J_per_m2": 1.04, "values_are": "means over the cells", "cells_without_a_result": 0, "barrier_standard_error_eV": 0.14, "barrier_standard_error_is": "from the 0.14 eV by which such a contact's cells usually scatter", "chemical_potentials_against_the_elements_eV": {"In": -0.36, "Ga": -0.49, "As": -0.36, "Pt": -0.67, "Sn": -0.67}, "cells": [{"contact_face": "(10-11)", "contact_strains_percent": [0.4, -4.8], "area_angstrom2": 103.5, "formula": "As48Ga24In29Pt32Sn32", "electron_barrier_eV": -0.1, "hole_barrier_eV": 0.62, "interface_energy_J_per_m2": 0.9, "rough_electron_barriers_at_the_semiconductors_upper_and_lower_faces_from_the_field_in_its_middle_eV": [-0.02, -0.18], "depth_of_the_deepest_atom_whose_bonding_differs_from_the_bulks_angstrom": 4.8, "k_mesh": [4, 2, 1], "largest_force_eV_per_angstrom": 0.082, "relaxation_settled": true, "thickest_mixed_layer_angstrom": 0.0, "contact_atoms": 64, "contact_atoms_over_3.6_angstrom_from_the_semiconductors": 37, "structure_from_the_learned_potential": {"lattice_angstrom": [[8.308, 0.0, 0.0], [0.0, 12.462, 0.0], [-3.147, -4.346, 37.743]], "species": ["Pt", "Pt", "Pt", "Pt", "Sn", "Sn", "Sn", "Sn", "Pt", "Sn", "Pt", "Sn", "Pt", "Pt", "Sn", "Sn", "Pt", "Pt", "In", "In", "In", "In", "As", "In", "As", "As", "As", "As", "As", "Ga", "Ga", "Ga", "Ga", "Ga", "Ga", "As", "As", "As", "As", "As", "As", "In", "In", "In", "In", "In", "In", "As", "As", "As", "As", "As", "As", "Ga", "Ga", "Ga", "Ga", "Ga", "Ga", "As", "As", "As", "As", "As", "As", "In", "In", "In", "In", "In", "In", "As", "As", "As", "As", "As", "As", "Ga", "Ga", "Ga", "Ga", "Ga", "Ga", "As", "As", "As", "As", "As", "As", "In", "In", "In", "In", "In", "In", "As", "As", "As", "As", "As", "As", "Ga", "Ga", "Ga", "Ga", "Ga", "Ga", "As", "As", "As", "As", "As", "As", "In", "In", "In", "In", "In", "In", "Pt", "Pt", "Sn", "Sn", "Sn", "Sn", "Pt", "Pt", "Pt", "Pt", "Sn", "Sn", "Sn", "Sn", "Pt", "Pt", "Pt", "Pt", "Sn", "Sn", "Sn", "Sn", "Pt", "Pt", "Pt", "Pt", "Sn", "Sn", "Sn", "Sn", "Pt", "Pt", "Pt", "Pt", "Sn", "Sn", "Sn", "Sn", "Pt", "Pt", "Pt", "Pt", "Sn", "Sn", "Sn", "Sn"], "cartesian_positions_angstrom": [[3.656, 8.86, -13.862], [7.831, 8.851, -13.846], [1.635, 2.635, -13.916], [5.733, 2.583, -13.854], [1.413, 5.034, -12.864], [5.55, 4.951, -12.649], [3.656, 11.2, -12.561], [-0.367, 11.194, -12.603], [1.612, 0.44, -12.374], [7.813, 2.137, -12.226], [7.649, 6.602, -12.392], [3.739, 2.104, -12.133], [3.471, 6.592, -12.361], [5.803, 0.299, -12.035], [5.677, 8.442, -12.139], [1.553, 8.484, -12.002], [7.987, 4.356, -10.848], [1.786, 10.779, -10.517], [5.926, 10.646, -10.209], [2.463, 5.45, -10.12], [1.585, 0.957, -9.673], [6.45, 6.456, -9.932], [3.41, 2.98, -9.422], [5.559, 1.265, -9.43], [-0.461, 2.634, -9.069], [3.69, 10.3, -8.874], [-0.053, 10.355, -8.872], [4.299, 6.385, -8.51], [0.358, 6.251, -8.579], [0.027, -0.434, -7.105], [8.292, 4.233, -7.223], [8.309, 8.399, -7.323], [4.225, 12.282, -7.514], [4.162, 4.26, -7.304], [4.061, 8.456, -7.281], [6.219, -0.027, -5.954], [6.211, 4.13, -5.917], [6.207, 8.345, -5.969], [2.165, 12.5, -6.014], [2.089, 4.133, -5.927], [2.032, 8.328, -5.903], [6.231, 10.385, -4.323], [6.231, 2.077, -4.323], [6.231, 6.231, -4.323], [2.077, 10.385, -4.323], [2.077, 2.077, -4.323], [2.077, 6.231, -4.323], [0.0, 10.385, -2.726], [8.308, 2.077, -2.726], [8.308, 6.231, -2.726], [4.154, 10.385, -2.726], [4.154, 2.077, -2.726], [4.154, 6.231, -2.726], [0.0, 0.0, -1.363], [8.308, 4.154, -1.363], [8.308, 8.308, -1.363], [4.154, 12.462, -1.363], [4.154, 4.154, -1.363], [4.154, 8.308, -1.363], [6.231, 0.0, 0.0], [6.231, 4.154, 0.0], [6.231, 8.308, 0.0], [2.077, 12.462, 0.0], [2.077, 4.154, 0.0], [2.077, 8.308, 0.0], [6.231, 10.385, 1.597], [6.231, 2.077, 1.597], [6.231, 6.231, 1.597], [2.077, 10.385, 1.597], [2.077, 2.077, 1.597], [2.077, 6.231, 1.597], [0.0, 10.385, 3.195], [8.308, 2.077, 3.195], [8.308, 6.231, 3.195], [4.154, 10.385, 3.195], [4.154, 2.077, 3.195], [4.154, 6.231, 3.195], [0.0, 0.0, 4.557], [8.308, 4.154, 4.557], [8.308, 8.308, 4.557], [4.154, 12.462, 4.557], [4.154, 4.154, 4.557], [4.154, 8.308, 4.557], [6.233, -0.012, 5.91], [6.232, 4.137, 5.939], [6.23, 8.323, 5.933], [2.078, 12.451, 5.91], [2.078, 4.137, 5.938], [2.076, 8.323, 5.933], [6.244, 6.236, 7.505], [2.09, 6.236, 7.505], [2.062, 2.038, 7.522], [6.216, 2.038, 7.522], [2.069, 10.406, 7.538], [6.224, 10.406, 7.538], [4.17, 6.241, 9.104], [0.017, 6.24, 9.104], [8.291, 1.991, 9.132], [4.136, 1.991, 9.132], [4.146, 10.428, 9.154], [8.3, 10.428, 9.154], [0.032, 4.11, 10.377], [4.186, 4.11, 10.377], [4.233, 8.334, 10.461], [0.08, 8.334, 10.461], [4.045, 12.444, 10.623], [8.2, 12.443, 10.623], [6.255, 4.146, 11.737], [2.1, 4.145, 11.738], [6.337, 8.402, 11.839], [2.183, 8.402, 11.84], [1.92, 0.057, 12.105], [6.074, 0.06, 12.103], [6.703, 6.258, 13.28], [2.549, 6.258, 13.28], [5.635, 2.35, 13.561], [1.483, 2.349, 13.562], [2.26, 10.378, 13.63], [6.41, 10.38, 13.625], [4.611, 5.286, 14.712], [0.456, 5.287, 14.712], [0.48, 7.617, 15.834], [4.636, 7.616, 15.834], [2.673, 1.157, 15.993], [6.827, 1.156, 15.994], [4.692, 2.974, 16.066], [0.535, 2.976, 16.066], [2.536, 9.362, 16.024], [6.687, 9.363, 16.017], [2.595, 4.683, 16.433], [6.748, 4.688, 16.435], [0.451, 10.924, 16.528], [4.606, 10.92, 16.543], [2.583, 7.108, 17.62], [6.738, 7.116, 17.624], [0.599, 0.82, 17.711], [4.743, 0.818, 17.714], [6.767, 9.404, 18.973], [2.615, 9.394, 18.976], [0.522, 3.183, 18.92], [4.67, 3.183, 18.919], [0.55, 11.094, 19.279], [4.698, 11.098, 19.299], [2.594, 4.899, 19.214], [6.748, 4.905, 19.211], [6.794, 0.354, 19.452], [2.635, 0.349, 19.495], [0.516, 6.599, 19.425], [4.667, 6.598, 19.418], [2.59, 2.69, 20.748], [6.752, 2.699, 20.724], [4.676, 8.878, 20.775], [0.541, 8.882, 20.775], [0.547, 11.219, 22.062], [4.667, 11.191, 22.109], [2.608, 4.998, 22.079], [6.761, 4.979, 22.097], [2.609, 0.478, 22.307], [6.753, 0.461, 22.194], [4.693, 6.68, 22.292], [0.527, 6.688, 22.298], [0.516, 2.202, 22.532], [4.672, 2.211, 22.52], [2.613, 8.374, 22.615], [6.767, 8.395, 22.546]]}, "structure_relaxed_in_r2scan": {"lattice_angstrom": [[8.308, 0.0, 0.0], [0.0, 12.462, 0.0], [-3.148, -4.31, 37.748]], "species": ["Pt", "Pt", "Pt", "Pt", "Sn", "Sn", "Sn", "Sn", "Pt", "Sn", "Pt", "Sn", "Pt", "Pt", "Sn", "Sn", "Pt", "Pt", "In", "In", "In", "In", "As", "In", "As", "As", "As", "As", "As", "Ga", "Ga", "Ga", "Ga", "Ga", "Ga", "As", "As", "As", "As", "As", "As", "In", "In", "In", "In", "In", "In", "As", "As", "As", "As", "As", "As", "Ga", "Ga", "Ga", "Ga", "Ga", "Ga", "As", "As", "As", "As", "As", "As", "In", "In", "In", "In", "In", "In", "As", "As", "As", "As", "As", "As", "Ga", "Ga", "Ga", "Ga", "Ga", "Ga", "As", "As", "As", "As", "As", "As", "In", "In", "In", "In", "In", "In", "As", "As", "As", "As", "As", "As", "Ga", "Ga", "Ga", "Ga", "Ga", "Ga", "As", "As", "As", "As", "As", "As", "In", "In", "In", "In", "In", "In", "Pt", "Pt", "Sn", "Sn", "Sn", "Sn", "Pt", "Pt", "Pt", "Pt", "Sn", "Sn", "Sn", "Sn", "Pt", "Pt", "Pt", "Pt", "Sn", "Sn", "Sn", "Sn", "Pt", "Pt", "Pt", "Pt", "Sn", "Sn", "Sn", "Sn", "Pt", "Pt", "Pt", "Pt", "Sn", "Sn", "Sn", "Sn", "Pt", "Pt", "Pt", "Pt", "Sn", "Sn", "Sn", "Sn"], "cartesian_positions_angstrom": [[3.67, 8.836, -13.868], [7.822, 8.824, -13.852], [1.635, 2.628, -13.893], [5.724, 2.55, -13.881], [1.407, 5.005, -12.828], [5.539, 4.923, -12.674], [3.647, 11.191, -12.584], [-0.371, 11.164, -12.615], [1.599, 0.431, -12.378], [7.784, 2.102, -12.264], [7.64, 6.55, -12.415], [3.73, 2.111, -12.152], [3.465, 6.571, -12.376], [5.788, 0.284, -12.015], [5.699, 8.442, -12.152], [1.567, 8.489, -12.047], [7.901, 4.287, -10.851], [1.788, 10.765, -10.541], [5.925, 10.638, -10.199], [2.482, 5.588, -10.077], [1.611, 0.924, -9.674], [6.459, 6.515, -9.961], [3.349, 3.049, -9.463], [5.497, 1.308, -9.45], [-0.475, 2.59, -9.033], [3.688, 10.29, -8.88], [-0.053, 10.362, -8.877], [4.354, 6.377, -8.454], [0.34, 6.26, -8.552], [-0.019, -0.441, -7.089], [8.287, 4.215, -7.236], [8.332, 8.403, -7.324], [4.2, 12.311, -7.568], [4.149, 4.24, -7.312], [4.093, 8.47, -7.286], [6.176, -0.021, -5.936], [6.203, 4.129, -5.914], [6.227, 8.346, -5.954], [2.146, 12.492, -6.014], [2.084, 4.135, -5.916], [2.055, 8.334, -5.899], [6.231, 10.385, -4.323], [6.231, 2.077, -4.323], [6.231, 6.231, -4.323], [2.077, 10.385, -4.323], [2.077, 2.077, -4.323], [2.077, 6.231, -4.323], [0.0, 10.385, -2.726], [8.308, 2.077, -2.726], [8.308, 6.231, -2.726], [4.154, 10.385, -2.726], [4.154, 2.077, -2.726], [4.154, 6.231, -2.726], [0.0, 0.0, -1.363], [8.308, 4.154, -1.363], [8.308, 8.308, -1.363], [4.154, 12.462, -1.363], [4.154, 4.154, -1.363], [4.154, 8.308, -1.363], [6.231, 0.0, 0.0], [6.231, 4.154, 0.0], [6.231, 8.308, 0.0], [2.077, 12.462, 0.0], [2.077, 4.154, 0.0], [2.077, 8.308, 0.0], [6.231, 10.385, 1.597], [6.231, 2.077, 1.597], [6.231, 6.231, 1.597], [2.077, 10.385, 1.597], [2.077, 2.077, 1.597], [2.077, 6.231, 1.597], [0.0, 10.385, 3.195], [8.308, 2.077, 3.195], [8.308, 6.231, 3.195], [4.154, 10.385, 3.195], [4.154, 2.077, 3.195], [4.154, 6.231, 3.195], [0.0, 0.0, 4.557], [8.308, 4.154, 4.557], [8.308, 8.308, 4.557], [4.154, 12.462, 4.557], [4.154, 4.154, 4.557], [4.154, 8.308, 4.557], [6.234, -0.014, 5.903], [6.233, 4.127, 5.933], [6.231, 8.321, 5.923], [2.08, 12.449, 5.903], [2.078, 4.127, 5.932], [2.076, 8.321, 5.923], [6.256, 6.229, 7.498], [2.103, 6.229, 7.497], [2.073, 2.028, 7.534], [6.228, 2.027, 7.535], [2.075, 10.402, 7.538], [6.229, 10.402, 7.539], [4.182, 6.217, 9.085], [0.029, 6.218, 9.084], [8.305, 1.973, 9.135], [4.15, 1.97, 9.132], [4.149, 10.417, 9.139], [8.305, 10.42, 9.14], [0.062, 4.098, 10.384], [4.216, 4.093, 10.381], [4.229, 8.309, 10.427], [0.077, 8.31, 10.426], [4.053, 12.418, 10.642], [8.212, 12.419, 10.645], [6.293, 4.121, 11.714], [2.142, 4.115, 11.712], [6.328, 8.345, 11.779], [2.174, 8.344, 11.784], [1.94, 0.04, 12.108], [6.09, 0.036, 12.099], [6.658, 6.229, 13.29], [2.497, 6.22, 13.287], [5.607, 2.353, 13.556], [1.417, 2.363, 13.56], [2.268, 10.286, 13.594], [6.435, 10.288, 13.585], [4.583, 5.332, 14.747], [0.427, 5.337, 14.758], [0.484, 7.636, 15.886], [4.638, 7.626, 15.894], [2.666, 1.163, 16.001], [6.827, 1.164, 15.991], [4.678, 2.992, 16.063], [0.52, 3.0, 16.077], [2.55, 9.4, 16.045], [6.701, 9.401, 16.035], [2.578, 4.695, 16.445], [6.729, 4.694, 16.459], [0.461, 10.964, 16.568], [4.62, 10.952, 16.588], [2.571, 7.131, 17.632], [6.736, 7.135, 17.63], [0.594, 0.856, 17.749], [4.747, 0.852, 17.744], [6.756, 9.424, 18.97], [2.602, 9.42, 18.977], [0.504, 3.211, 18.922], [4.662, 3.212, 18.913], [0.541, 11.122, 19.314], [4.686, 11.126, 19.33], [2.583, 4.908, 19.219], [6.73, 4.926, 19.239], [6.787, 0.384, 19.459], [2.631, 0.389, 19.483], [0.508, 6.611, 19.421], [4.656, 6.627, 19.399], [2.588, 2.71, 20.754], [6.742, 2.72, 20.729], [4.671, 8.896, 20.774], [0.515, 8.895, 20.77], [0.54, 11.234, 22.08], [4.68, 11.213, 22.127], [2.594, 5.018, 22.087], [6.753, 4.985, 22.134], [2.618, 0.5, 22.31], [6.766, 0.495, 22.223], [4.682, 6.701, 22.3], [0.502, 6.722, 22.323], [0.518, 2.229, 22.526], [4.672, 2.238, 22.513], [2.594, 8.389, 22.597], [6.745, 8.425, 22.556]]}}], "notes_on_the_results": {"notes": ["at electron barriers under 0.17 eV the Fermi level is inside r²SCAN's own conduction band, whose electrons may hold the barrier up", "the search could add or remove atoms at the chemical potentials given, as if from a reservoir, and the interface energy includes what that gained; had the two crystals been their only source, with pure elements left over or the alloy's proportions shifted, the same cells would give 1.04 J/m², or less if those elements reacted in turn", "along (001) this ordered alloy is a stack of pure planes, and the search tried only three of each face's four endings, so which parent compound's layer meets the contact, and a surplus of up to a plane, may come from that limit or from only a slight preference", "the calculated gap is 0.2 to 0.4 eV narrower than the measured one"]}, "run_times": ["structure search with the learned potential PET-MAD, 2 runs (140 to 165 atoms): 675 to 766 s each on 16 vCPUs (AMD EPYC).", "r²SCAN relaxation in our DFT code (165 atoms): 144 s on 60 vCPUs (AMD EPYC).", "r²SCAN single point in our DFT code (165 atoms): 302 s on 60 vCPUs (AMD EPYC)."]}